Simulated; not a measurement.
{"formula": "Y2CrSbO7", "space_group": "Imma", "property": "band gap and magnetic moments under pressure", "method": {"name": "r²SCAN+U (U = 1 eV on Cr), from cells of slightly less and more volume with the shape and atoms relaxed, at 0 K", "program": "dft", "known_error": "In our tests of r²SCAN on nine mostly stiff crystals without moments, the gap's dE/d ln V was on average 1.0 eV from the measured one and its dE/dP 7 meV per GPa, though a soft crystal's error per GPa can be many times that, and those tests say nothing of a magnet's slopes."}, "notes": ["The slopes leave out spin–orbit coupling, which can change them.", "The remaining notes are on the crystal's structure and ground state.", "In our tests on oxides, the gap in r²SCAN with a U missed measured ones by 0.5 eV on average, and was about as often too wide as too narrow.", "r²SCAN+U can choose the wrong magnetic order, or give one to a crystal that really has none."], "caution": "The crystal's structure or ground state is in some doubt; see the notes after the results.", "structure": {"cell": {"a": 7.186, "b": 7.253, "c": 10.154}, "sites": [["Y", "4a", 0, 0, 0], ["Y", "4c", 0.25, 0.25, 0.25], ["Cr", "4d", 0.25, 0.25, 0.75], ["Sb", "4b", 0, 0, 0.5], ["O", "4e", 0, 0.25, 0.1277], ["O", "4e", 0, 0.25, 0.4197], ["O", "4e", 0, 0.25, 0.8387], ["O", "16j", 0.2039, 0.0387, 0.6261]], "relaxed_in": "r²SCAN+U (U = 1 eV on Cr)", "starting_structure": "a calculated one from the Materials Project"}, "values": {"gap_slope_with_pressure_meV_per_GPa": 15.0, "gap_slope_with_log_volume_eV": -2.89, "least_direct_gap_slope_with_log_volume_eV": -3.14, "log_moment_slope_with_log_volume": 0.16, "hydrostatic_bulk_modulus_GPa": 193}, "ground_state": {"method": "r²SCAN+U", "program": "dft", "energy_above_hull_meV_per_atom": 0, "band_gap_eV": 2.23, "band_gap_with_spin_orbit_eV": 2.24, "magnetic_order": "ferromagnetic", "kind_of_order_is_decided_in_this_method": false}, "notes_on_the_results": {"notes": ["With 2% less and more volume (steps of 0.02 in ln V), and the shape and atoms relaxed, in the same magnetic order, the pressure changes by +4.03 and −3.70 GPa, which is a bulk modulus of 193 GPa. Each 1% of volume changes a by 0.34%, b by 0.32% and c by 0.33%.", "The r²SCAN+U gap changes by +57 meV when squeezed and by −58 meV when stretched, so dE/d ln V is −2.89 eV and dE/dP is 15.0 meV per GPa.", "The least direct gap changes by +63 meV when squeezed and by −63 meV when stretched, so its dE/d ln V is −3.14 eV and its dE/dP is 16.2 meV per GPa.", "The integral of the spin density's size, which is 0.29 μB per atom, changes by −0.30% when squeezed and by +0.33% when stretched, so d ln m/d ln V is 0.16. The net moment doesn't change.", "The remaining notes are on the crystal's structure and ground state.", "The magnetic order is undecided, since the lowest states are too close to rank with confidence.", "The gap depends on the order: in r²SCAN+U and on the same k-points, another state, with opposed spins and no net moment, has a gap that is 0.12 eV wider."]}, "run_times": {"this_property": ["r²SCAN+U relaxation in a fixed cell, 6 runs (22 atoms, 144 k-points, spin-polarised): from 20 s (1 step) to 40 s (4 steps) on 16 vCPUs (AMD EPYC), summing to 2.9 min.", "r²SCAN+U single point with band energies, 3 runs (22 atoms, 144 k-points, bands at 19 k-points, spin-polarised): 17 to 18 s each on 16 vCPUs (AMD EPYC), summing to 53 s.", "Together these used 61 vCPU-minutes."]}}